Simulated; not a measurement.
{"formula": "Sc2Ag8Zn", "space_group": "C2/m", "property": "optical response and colour of a metal", "method": {"name": "r²SCAN", "program": "dft", "known_error": "In our tests on 21 metals, its reflectance near 633 nm missed the measured one by 4 percentage points in the median, but by 19 to 28 in copper, TiN and AuAl₂, and in an earlier test by 38 in VN."}, "notes": ["The spectrum is that of independent particles, without local fields or spin–orbit coupling. The free electrons' damping isn't calculated, but taken as 0.1 eV. The transitions between bands are smeared by 0.1 eV, and their lifetimes, which would smooth peaks and dips, are left out.", "A reflectance is a flat surface's at normal incidence, and the colour is that of its mirror reflection in daylight. They and ε are means over polarisations. The film is free-standing and has that mean ε, and the sunlight is AM1.5G. The sphere is far smaller than the wavelength, and a value for a range is a mean over photon energy. The dip is the lowest clear local minimum from 390 to 750 nm, and its place is only rough.", "r²SCAN puts the filled d bands of Ag too high, so any transitions from them begin too low, in a true metal by some tenths of an eV.", "The lowest plasmon is taken as the first energy at which ε₁ rises through zero with an ε₂ under 2, or under 5 if that zero is sharp. The strongest peak of energy loss can lie far higher. Over 8 eV ε₁ often grazes zero, so the plasmon can be many eV wide, and another zero could have counted. Its energy hasn't been tested against measurement."], "structure": {"cell": {"a": 13.327, "b": 4.763, "c": 7.287, "beta": 122.1}, "sites": [["Sc", "4i", 0.2749, 0, 0.197], ["Ag", "4i", 0.0862, 0, 0.744], ["Ag", "4i", 0.181, 0, 0.4723], ["Ag", "4i", 0.3688, 0, 0.9124], ["Ag", "4i", 0.457, 0, 0.6412], ["Zn", "2a", 0, 0, 0]], "relaxed_in": "r²SCAN", "starting_structure": "a calculated one from the Alexandria database"}, "values": {"unscreened_plasma_energy_of_free_electrons_eV": 4.46, "least_unscreened_plasma_energy_over_polarisations_eV": 4.11, "polarisation_of_plasmon_and_onset": "in the direction in which the crystal conducts best", "lowest_plasmon_eV": 9.27, "interband_onset_eV": null, "reflectance_percent": {"450 nm": 48, "550 nm": 52, "633 nm": 54, "650 nm": 55}, "permittivity_at_633_nm": {"ε1": -3.3, "ε2": 15}, "dip_in_reflectance": {"wavelength_nm": 460, "reflectance_percent": 47}, "interband_ε2": {"0.5 eV": 76, "0.75 eV": 44, "1 eV": 29, "1.25 eV": 20, "1.5 eV": 19, "2 eV": 14, "3 eV": 13, "5 eV": 4.2}, "plasmonic_quality_−ε1/ε2_at_633_nm": 0.23, "colour_CIELAB": {"L*": 77, "a*": 1, "b*": 4, "C*": 4}, "sunlight_absorbed_by_an_opaque_piece_percent": 39, "daylight_through_a_10_nm_film_percent": 31, "width_of_hyperbolic_range_eV": 0.0, "absorption_of_a_small_sphere_in_water_um2_per_um3": {"400 to 700 nm": 19, "700 to 1350 nm": 6.2}, "mean_interband_ε2_from_800_to_2500_nm": 34}, "ground_state": {"method": "r²SCAN", "program": "dft", "energy_above_hull_meV_per_atom": 73, "magnetic_order": "none"}, "notes_on_the_results": {"notes": ["The free electrons' plasma energy is 4.46 eV (4.7 nearly perpendicular to the bc plane, 4.6 along b and 4.1 at 3° from c). The plasmon is given for light polarised in the direction in which the crystal conducts best. That polarisation's ε₁ first rises through zero at 5.38 eV, but with an ε₂ of 4.3 that is too damped to count as a plasmon. With such a loss a zero counts only if its width is under a fifth of its energy, and this one's width is 2.84 eV. The lowest zero that is sharp, or has little loss, is the plasmon at 9.27 eV.", "For light polarised in the direction in which the crystal conducts best, the ε₂ of the transitions between bands is already over 1 at 0.3 eV, the lowest energy that is looked at, so no onset is given. A clear window, in which it stays under 1 just above the plasmon, is looked for only where the plasmon lies under 5 eV.", "At 633 nm, depending on the polarisation, the reflectance runs from 52 to 56%, a contrast of 5 points by the unrounded values.", "The absorption of a small sphere of it in water has no strong, clear peak between 0.5 and 5 eV, but rises to 100 μm² per μm³ by 5 eV. The sphere's plasmon needs ε₁ near −3.5 and a small ε₂.", "From 2.54 eV to 3.18 eV, ε₁ is negative for one polarisation and positive for another, and that is the widest of several such stretches. But to count as hyperbolic it has to be larger in size than ε₂ in both, and no such range is 0.05 eV wide. Within that stretch it comes nearest at 3.00 eV, where ε is −6.1 + 13i at 18° from a and 3.0 + 13i along b."]}, "run_times": {"this_property": ["r²SCAN single point with independent-particle optics (11 atoms, 288 k-points, 144-point k-mesh for the optics, 163 bands, k·p interpolation between the k-points): 33 s on 16 vCPUs (AMD EPYC)."]}}